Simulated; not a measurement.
{"formula": "PtSi", "space_group": "Cmcm", "property": "electron–phonon coupling and superconductivity", "method": {"name": "Harmonic phonons and their coupling to the electrons by linear response in PBEsol, with spin–orbit coupling, and then the isotropic Eliashberg equations, with an assumed μ* of 0.13, the conventional value (arXiv:cond-mat/9604124), which we take at the phonons' root mean square energy", "program": "dft", "known_error": "In our tests on 11 heavy superconductors it gave 0.4 to 3.4 times the measured transition temperatures, and typically 0.8 times."}, "notes": ["The mesh of phonons stands for a supercell 11 Å wide. The electrons' smearing of 0.4 eV, with which the phonons were calculated, can hide a weak charge-density wave. For the sums over the Fermi surface, the phonons and their coupling were interpolated onto a much denser mesh.", "A transition temperature of zero means that none was found down to 0.1 K.", "It's in PBEsol since we don't run r²SCAN's linear response with spin–orbit coupling."], "caution": "Some of these results are doubtful; see the notes after them.", "structure": {"cell": {"a": 3.233, "b": 8.591, "c": 4.631}, "sites": [["Pt", "4c", 0, 0.1002, 0.25], ["Si", "4c", 0, 0.8049, 0.25]], "relaxed_in": "r²SCAN", "starting_structure": "a calculated one from the Alexandria database"}, "values": {"electron_phonon_coupling_lambda": 0.2, "lambda_by_the_element_that_moves": {"Pt": 0.15, "Si": 0.06}, "three_lowest_branches_share_of_lambda_percent": 61, "most_strongly_coupled_share_of_the_zone_that_gives_half_of_lambda_percent": 23, "superconducting_temperature_K": 0.0, "superconducting_temperature_at_other_mu_star_K": {"0.10": 0, "0.16": 0}, "superconducting_temperature_anisotropic_K": 0.0, "sommerfeld_coefficient_with_phonon_enhancement_mJ_per_K2_per_mol_of_formula_units": 1.0, "states_of_both_spins_at_fermi_level_per_eV_per_atom": 0.18, "plasma_energy_eV": 3.0, "root_mean_square_fermi_speed_1e6_m_per_s": 0.55, "coupling_weighted_logarithmic_mean_phonon_energy_meV": 11, "coupling_weighted_root_mean_square_phonon_energy_meV": 22, "lambda_times_mean_square_phonon_energy_meV2": 100, "phonon_energy_below_which_half_of_lambda_lies_meV": 10, "highest_phonon_energy_meV": 55}, "measured": ["Measured on PtSi (Pnma): plasma energy 3.69 eV (film, IR ellipsometry).", "Measured on PtSi (B31, Pnma): superconducting temperature 0.88 K."], "ground_state": {"method": "r²SCAN", "program": "dft", "energy_above_hull_meV_per_atom": 73, "magnetic_order": "none"}, "notes_on_the_results": {"notes": ["The values aren't for the structure given, but for the one to which it relaxes again in PBEsol without spin–orbit coupling, where its volume is 4.1% smaller and its cell's proportions change by 7%.", "The density of states is averaged over much less than 0.1 eV, and a mean over that range differs from it.", "With an eighth of the points on the mesh for the Fermi surface, λ comes out 2% higher. The full mesh's density of states is within 3% of the converged one. The phonons' own mesh wasn't refined.", "The remaining notes are on the crystal's structure and ground state.", "The crystal lies 73 meV per atom above another structure of this formula, a measured one (COD 2106969) in space group Pnma."]}, "run_times": {"this_property": ["PBEsol single point (4 atoms, 144 k-points): 6 s on 4 vCPUs (Intel Xeon).", "PBEsol relaxation (4 atoms, 600 k-points, 7 steps): 16 s on 4 vCPUs (Intel Xeon).", "PBEsol relaxation (4 atoms, 3,402 k-points, 7 steps): 12 s on 16 vCPUs (AMD EPYC).", "PBEsol+SOC DFPT electron–phonon coupling with its ground state, Boltzmann resistivity and Eliashberg equations (4 atoms, 864 k-points, 32-point q-mesh, 16,384-point fine k- and q-mesh): 36 min on 60 vCPUs (Intel Xeon).", "Together these used 36 vCPU-hours."]}}